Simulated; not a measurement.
{"formula": "PbTiO3", "space_group": "P4mm", "property": "a dopant's or impurity's charge states, levels and formation energy", "of": {"defect": "Sb on Pb's site"}, "series": ["Guests on Pb's site in PbTiO3 (P4mm)", "Sb on Pb's site in different crystals"], "results": {"r²SCAN": {"method": {"name": "r²SCAN supercell at one k-point, searched from several starting structures in PBEsol, corrected for its size, and set against HSE06's band edges, with the energies of the states that are stable or nearly so from a larger supercell of 115 atoms", "program": "VASP 6.6.1 for the supercells and the alignment of the band edges, and our DFT code for the host's permittivities, gap in HSE06 and competing phases, with our own scripts for the search, the relaxations and the size correction", "known_error": "As it's run here, 16 levels of single donors were 0.12 eV from measured ones on average, or 39% of their mean depth. It gave no value for 4 more, which may be the harder ones. The tests of the method as it's run here weren't blind: the calculation, and our rules for which values count, were refined after results on those cases had been seen, though nothing was fitted to them. With earlier builds and no larger supercell, a blind test missed our pass mark on 20 donors, whose depths were 0.15 eV from measured ones on average (75% of the mean depth). Formation energies were checked only for 8 interstitial 3d metals in Si, and were 0.43 eV (16%) from measured ones on average, and mostly too low.", "formation_energies": "They are VASP's, all raised by 0.05 eV, which is our DFT code's difference from it on single points at a charge of +1, each with its own elements. That is because VASP's PAW files here are lighter."}, "values": {"host_band_gap_in_HSE06_eV": 3.06, "stable_charges": [3, 1, 0], "further_charges_may_be_stable": true, "transition_levels": [{"charges": "+3/+1", "above_valence_band_eV": 0.1, "below_conduction_band_eV": 2.95}, {"charges": "+1/0", "rests_on": "the carrier's orbital in the distorted cell without it, which avoids self-interaction", "above_valence_band_eV": 2.89, "below_conduction_band_eV": 0.17}], "formation_energy_with_fermi_level_at_valence_band_top_eV": {"+3": -1.78, "+1": -1.57, "0": 1.31}, "formation_energy_with_fermi_level_in_mid_gap_eV": -0.05, "growth_for_these_energies": {"favours_the_defect": "most", "chemical_potentials_from_elements_at_0_K_eV": {"Sb": 0.0, "Pb": -0.34}, "in_equilibrium_with": ["elemental Sb", "solid Pb₄Ti₂Sb₂O₁₃ from the Materials Project", "solid PbTi₃O₇ from the Materials Project"]}, "unpaired_electrons": {"+3": 0, "+1": 0, "0": 1}, "capture_of_a_carrier": {"charge_before": 0, "captures": "hole", "zero_phonon_line_eV": 2.89, "relaxation_energy_eV": 0.68, "mean_phonon_energy_meV": 77, "huang_rhys_factor": 8.8, "classical_barrier_to_nonradiative_capture_eV": 1.78, "emission_peak_if_radiative_eV": 2.2, "emission_width_at_300_K_eV": 0.57}}, "bader_charges": {"method": "Bader's partition of r²SCAN's density in our DFT code, on VASP's structures and spins, in units of e. They are usually much smaller than formal charges.", "by_the_cell's_charge": {"+3": {"guest": 2.97, "atom_that_it_replaces": 1.43, "nearest_neighbours": [{"element": "O", "count": 7, "mean_charge": -1.22, "in_the_perfect_crystal": -1.23}]}, "+1": {"guest": 2.0, "atom_that_it_replaces": 1.43, "nearest_neighbours": [{"element": "O", "count": 4, "mean_charge": -1.3, "in_the_perfect_crystal": -1.27}]}}}, "second_code": {"method": "Our DFT code repeated the stable states in r²SCAN as single points on VASP's structures and spins, with its own PAW files and its own energies of the elements. It then searched each for a lower electronic state, with the spin free and the atoms held. The structures, the band edges, any change in a larger supercell and any hydrogen-like estimate are taken from the first calculation, so those aren't checked. For a localised carrier only the closed shell at its structure was repeated, since its energy is taken from that.", "levels_above_valence_band": {"(+1/0)": {"VASP_eV": 2.89, "dft_eV": 2.93, "difference_as_percent_of_the_gap": 1.3}}, "formation_energy_from_the_elements_in_mid_gap": {"VASP_eV": 0.24, "dft_eV": 0.29, "difference_as_percent": 20.6}, "search_by_charge": {"+3": "It found no state more than 0.05 eV lower.", "+1": "It found no state more than 0.05 eV lower."}}}, "HSE06": {"method": {"name": "HSE06 supercell at one k-point, with the atoms relaxed from where r²SCAN left them after a search in PBEsol, and corrected for its size, with r²SCAN's changes of energy in a larger supercell of 115 atoms", "program": "Our DFT code, after the semilocal runs in VASP 6.6.1, with our own scripts for the search, the relaxations and the size correction", "known_error": "As it's run here, 19 levels of single donors were 0.10 eV from measured ones on average, or 32% of their mean depth. It gave no value for 1 more, which may be the harder ones. The tests of the method as it's run here weren't blind: the calculation, and our rules for which values count, were refined after results on those cases had been seen, though nothing was fitted to them. With an earlier build of VASP, no larger supercell and the atoms held, a blind test missed our pass mark on 20 donors, whose depths were 0.13 eV from measured ones on average (59% of the mean depth)."}, "values": {"host_band_gap_eV": 3.12, "stable_charges": null, "transition_levels": [{"charges": "+3/+1", "above_valence_band_eV": null, "below_conduction_band_eV": null}, {"charges": "+1/0", "above_valence_band_eV": null, "below_conduction_band_eV": null}]}}, "DD-RSH-CAM": {"method": {"name": "DD-RSH-CAM supercell at one k-point, with the atoms relaxed from where r²SCAN left them after a search in PBEsol, and corrected for its size, with r²SCAN's changes of energy in a larger supercell of 115 atoms", "program": "Our DFT code, after the semilocal runs in VASP 6.6.1, with our own scripts for the search, the relaxations and the size correction", "known_error": "As it's run here, 20 levels of single donors were 0.15 eV from measured ones on average, or 50% of their mean depth, and mostly too deep. The tests of the method as it's run here weren't blind: the calculation, and our rules for which values count, were refined after results on those cases had been seen, though nothing was fitted to them. With an earlier build of VASP, no larger supercell and the atoms held, a blind test missed our pass mark on 17 donors, whose depths were 0.19 eV from measured ones on average (79% of the mean depth)."}, "values": {"host_band_gap_eV": 3.86, "stable_charges": null, "transition_levels": [{"charges": "+3/+1", "above_valence_band_eV": null, "below_conduction_band_eV": null}, {"charges": "+1/0", "above_valence_band_eV": null, "below_conduction_band_eV": null}]}}}, "agreement": "This defect has settled charges or levels only in r²SCAN, so no other functional confirms them.", "formation_energy_from_the_elements_in_mid_gap": {"about": "The guest comes from its element at 0 K, and any atom that it replaces returns to its own, so no compound limits their chemical potentials. The Fermi level is in the middle of HSE06's gap, and each method has its own lowest charge there. The elements have r²SCAN's structures and magnetic orders in each method, but for weak moments and moves worth under 0.05 eV, and any change that r²SCAN found in a larger supercell is added in each. Unless it's noted otherwise, the r²SCAN and rev-vdW-DF2 values are VASP's, shifted by our DFT code's difference from it on single points in r²SCAN. The HSE06 value comes from the same code and supercells as its levels, with no dispersion forces. The rev-vdW-DF2 value comes from single points in VASP on r²SCAN's structures and spins, at each charge within 0.5 eV of the lowest in r²SCAN. HSE06's and rev-vdW-DF2's formation energies haven't been checked against measurements.", "r²SCAN": {"program": "VASP, shifted towards our DFT code", "charge": 1, "energy_eV": 0.29}, "HSE06": {"program": "our DFT code", "charge": 1, "energy_eV": 0.02, "by_charge_with_fermi_level_at_valence_band_top_eV": {"+1": -1.54}}, "rev-vdW-DF2": {"program": "VASP, shifted towards our DFT code", "charge": 1, "energy_eV": 0.24}, "agreement": {"on_the_sign": "too near zero to tell", "spread_eV": 0.27, "spread_as_percent_of_the_mean_size": 147}}, "explaining_quantities": {"about": "These are for the first supercell, and the charges that came out stable, except those whose energy is only an estimate. Each functional relaxes from the last one's structure, and stops once it's predicted to gain under 8 meV more (16 in r²SCAN, after its first step), so distances may be a few hundredths of an Å off its own minimum, or still the last one's. One k-point can split bonds that should be equal, by as much as 6% for a soft centre in a narrow gap, and so a splitting of that size doesn't show a real distortion. A guest's move off its site may be false too. Orbitals are Kohn–Sham ones at the supercell's one k-point, which misses the band edges, and count from that functional's own valence-band top with no correction for the cell's charge, so they aren't transition levels. The nearest atoms needn't all be bonded.", "host_band_edges_on_r²SCAN's_structure_with_the_mean_potentials_aligned": {"r²SCAN": {"valence_band_top_eV": 0.0, "conduction_band_bottom_eV": 2.14}, "HSE06": {"valence_band_top_eV": -0.37, "conduction_band_bottom_eV": 2.69}}, "host_static_permittivity_in_r²SCAN_principal_values": [16.8, 52.2, 52.2], "r²SCAN": {"moments_and_shares": "within VASP's atomic spheres", "nearest_atoms_of_the_replaced_atom_Å": {"O": [2.48, 2.49, 2.49, 2.49, 2.8, 2.8, 2.81, 2.81]}, "by_charge": {"+3": {"nearest_atoms_Å": {"O": [2.04, 2.05, 2.11, 2.13, 2.14, 2.16, 2.21, 3.03]}, "guest_off_its_site_Å": 0.39, "largest_move_of_a_host_atom_Å": 0.94, "the_cell's_moment_μB": 0, "highest_filled_orbital": {"eV": -0.65, "percent_on_the_guest": 0}, "lowest_empty_orbital": {"eV": 1.33, "percent_on_the_guest": 27}}, "+1": {"nearest_atoms_Å": {"O": [2.11, 2.11, 2.11, 2.11, 2.94, 2.94, 2.95, 2.95]}, "guest_off_its_site_Å": 0.38, "largest_move_of_a_host_atom_Å": 0.15, "the_cell's_moment_μB": 0, "highest_filled_orbital": {"eV": -0.54, "percent_on_the_guest": 7}, "lowest_empty_orbital": {"eV": 2.13, "percent_on_the_guest": 0}}, "0": {"nearest_atoms_Å": {"O": [2.11, 2.11, 2.13, 2.13, 2.95, 2.96, 2.96, 2.96]}, "guest_off_its_site_Å": 0.39, "largest_move_of_a_host_atom_Å": 0.16, "percent_of_the_trapped_carrier_on_the_guest": 1}}}, "HSE06": {"moments_and_shares": "Hirshfeld's and Voronoi's, in our DFT code", "nearest_atoms_of_the_replaced_atom_Å": {"O": [2.46, 2.46, 2.46, 2.46, 2.82, 2.82, 2.82, 2.82]}, "by_charge": {"+3": {"is_settled": false, "nearest_atoms_Å": {"O": [2.02, 2.04, 2.09, 2.11, 2.12, 2.14, 2.28, 3.07]}, "guest_off_its_site_Å": 0.39, "largest_move_of_a_host_atom_Å": 0.99, "the_cell's_moment_μB": 0, "highest_filled_orbital": {"eV": -0.69, "percent_on_the_guest": 0}, "lowest_empty_orbital": {"eV": 2.21, "percent_on_the_guest": 25}}, "+1": {"is_settled": false, "nearest_atoms_Å": {"O": [2.11, 2.11, 2.12, 2.12, 2.96, 2.96, 2.97, 2.97]}, "guest_off_its_site_Å": 0.36, "largest_move_of_a_host_atom_Å": 0.14, "the_cell's_moment_μB": 0, "highest_filled_orbital": {"eV": -0.56, "percent_on_the_guest": 6}, "lowest_empty_orbital": {"eV": 3.17, "percent_on_the_guest": 0}}, "0": {"is_settled": false, "nearest_atoms_Å": {"O": [2.09, 2.1, 2.11, 2.11, 2.97, 2.97, 2.98, 2.99]}, "guest_off_its_site_Å": 0.39, "largest_move_of_a_host_atom_Å": 0.15, "the_cell's_moment_μB": 1, "moment_on_the_guest_μB": 0.01, "highest_filled_orbital": {"eV": 1.92, "percent_on_the_guest": 1}, "lowest_empty_orbital": {"eV": 3.23, "percent_on_the_guest": 0}}}}, "DD-RSH-CAM": {"moments_and_shares": "Hirshfeld's and Voronoi's, in our DFT code", "nearest_atoms_of_the_replaced_atom_Å": {"O": [2.45, 2.45, 2.45, 2.45, 2.83, 2.83, 2.83, 2.83]}, "by_charge": {"+3": {"is_settled": false, "nearest_atoms_Å": {"O": [2.01, 2.02, 2.05, 2.08, 2.09, 2.14, 2.33, 3.09]}, "guest_off_its_site_Å": 0.38, "largest_move_of_a_host_atom_Å": 1.04, "the_cell's_moment_μB": 0, "highest_filled_orbital": {"eV": -0.67, "percent_on_the_guest": 0}, "lowest_empty_orbital": {"eV": 2.92, "percent_on_the_guest": 24}}, "+1": {"is_settled": false, "nearest_atoms_Å": {"O": [2.09, 2.09, 2.1, 2.1, 2.99, 2.99, 2.99, 2.99]}, "guest_off_its_site_Å": 0.4, "largest_move_of_a_host_atom_Å": 0.14, "the_cell's_moment_μB": 0, "highest_filled_orbital": {"eV": -0.55, "percent_on_the_guest": 8}, "lowest_empty_orbital": {"eV": 3.9, "percent_on_the_guest": 0}}, "0": {"is_settled": false, "nearest_atoms_Å": {"O": [2.08, 2.08, 2.1, 2.1, 2.99, 2.99, 3.0, 3.01]}, "guest_off_its_site_Å": 0.39, "largest_move_of_a_host_atom_Å": 0.17, "the_cell's_moment_μB": 1, "moment_on_the_guest_μB": 0.01, "highest_filled_orbital": {"eV": 1.17, "percent_on_the_guest": 1}, "lowest_empty_orbital": {"eV": 3.96, "percent_on_the_guest": 0}}}}}, "structure": {"host": {"relaxed_in": "r²SCAN", "relaxed_by": "our DFT code", "cell": {"a": 3.842, "c": 4.483}, "sites": [["Pb", "1a", 0, 0, 0], ["Ti", "1b", 0.5, 0.5, 0.4515], ["O", "1b", 0.5, 0.5, 0.8398], ["O", "2c", 0.5, 0, 0.3487]], "starting_structure": "a measured one from the Crystallography Open Database"}, "defect_in_r²SCAN": {"supercell_vectors_Å": [[7.685, -3.842, 4.483], [3.842, 7.685, -4.483], [-3.842, 7.685, 4.483]], "the_16_nearest_atoms_from_the_guest_by_charge_Å": {"+3": [["O", -1.67, -0.08, 1.17], ["O", 0.1, 1.68, 1.16], ["O", -1.12, -1.38, -1.14], ["O", 1.42, 1.13, -1.12], ["O", 1.84, -0.13, 1.08], ["O", 0.1, -1.86, 1.09], ["O", -1.33, 1.38, -1.1], ["O", 2.01, -1.99, -1.09], ["Ti", -1.85, 1.88, 1.75], ["Ti", 2.09, 1.81, 1.71], ["Ti", -1.8, -2.12, 1.76], ["Ti", 2.07, -2.05, 1.69], ["Ti", -1.68, 1.73, -2.85], ["Pb", -3.72, -0.11, -0.36], ["Ti", -1.63, -1.88, -2.84], ["Pb", 0.13, 3.76, -0.38]], "+1": [["O", -1.8, 0.0, 1.1], ["O", 1.8, 0.0, 1.11], ["O", 0.0, 1.8, 1.11], ["O", 0.0, -1.8, 1.1], ["O", -1.93, 1.96, -1.05], ["O", -1.94, -1.95, -1.05], ["O", 1.96, -1.94, -1.04], ["O", 1.96, 1.94, -1.04], ["Ti", 1.96, 1.97, 1.63], ["Ti", 1.97, -1.96, 1.63], ["Ti", -1.96, -1.97, 1.64], ["Ti", -1.97, 1.97, 1.63], ["O", 1.93, 0.0, -3.27], ["O", -1.93, 0.01, -3.27], ["O", 0.02, 1.94, -3.27], ["O", 0.0, -1.94, -3.27]], "0": [["O", 1.8, -0.04, 1.1], ["O", -0.04, 1.8, 1.1], ["O", -1.83, -0.01, 1.09], ["O", -0.02, -1.83, 1.09], ["O", -1.94, 1.97, -1.05], ["O", 1.96, 1.94, -1.05], ["O", 1.96, -1.95, -1.05], ["O", -1.94, -1.95, -1.08], ["Ti", 1.97, -1.96, 1.62], ["Ti", -1.96, 1.97, 1.61], ["Ti", 1.94, 1.94, 1.69], ["Ti", -1.98, -1.97, 1.62], ["O", 1.92, 0.01, -3.27], ["O", -1.93, 0.02, -3.27], ["O", 0.01, -1.93, -3.27], ["O", 0.02, 1.93, -3.28]]}}}, "notes": {"on all the methods": ["Charges from +3 to −1 were calculated, in a supercell of 60 atoms whose images lie 9.7 Å apart. There, at one mean-value k-point, away from Γ, VASP relaxed 36 defect structures with PBEsol, and then, with r²SCAN, the best at each charge that the defect held. A relaxation stops, often at its first step in the second functional, once it is predicted to gain under 4 meV more in the first or 8 meV in the second (16 after its first step), and that gain is counted. One that runs out of steps may have up to 50 meV left. The size correction (after Kumagai and Oba) uses a static permittivity of 17 to 52 by axis. Of the structures in PBEsol, 16 began from random distortions, at charges of +3 and +1, and five of these came to no usable end. Where PBEsol left other forms near the best there, the lowest few were relaxed in r²SCAN too. That stage, with its finds carried to nearby charges, lowered the first supercell's own state by 0.21 eV at +3. Since the first supercell's size can decide between close structures, three more of them, at a charge of +3, were relaxed in r²SCAN in a larger one too. For the charge +3 such a structure lies 0.31 eV (10% of HSE06's gap) below the earlier choice there, and 0.17 eV above it in the first supercell. It takes that one's place in both cells. A structure that was replaced didn't go on to the hybrids, in which it could be the lower.", "At a charge of −1 the extra electrons spread widely from each of the search's usual starting structures that settled in PBEsol, whose conduction band lies too low. So four distorted starting structures were relaxed again at a k-point where that band lies 0.40 eV higher. None gave a settled structure with those electrons localised in the gap. A DX centre isn't ruled out.", "Only the nearest neighbours are listed, so longer bonds may be left out.", "Every value leaves out spin–orbit coupling, which in r²SCAN narrows the host's gap by 0.02 eV (1%).", "The host was relaxed with its symmetry kept. On a coarser k-mesh that both codes took, VASP's gap with the supercell's PAW files differs from our DFT code's in HSE06 by −0.065 eV (−2.1%), and in DD-RSH-CAM by −0.062 eV (−1.7%). The conduction-band bottom is set by our DFT code's gap, so depths below it from VASP's cells would change by as much against VASP's own.", "DD-RSH-CAM's share of exact exchange comes from the electronic permittivity in r²SCAN, and wasn't made self-consistent. Fitted to the screening in the random-phase approximation on r²SCAN's bands, its inverse range is 1.40 Å⁻¹.", "The search can still miss a lower structure. In 91 settled defects of a random sample, twelve further random starting structures at each charge that they held lowered the least energy at some Fermi level by over 0.1 eV in 11, in r²SCAN's first supercell. The median of those falls was 0.4 eV (17% of the gap), and the largest 1.9 eV. Counting unstable charges too, 27 of 424 states fell by over 0.1 eV. This record's values include no such further random structures.", "At a charge of +3, the stage with random starts replaced the search's earlier state, for a gain of under 0.5 eV. That earlier state may not have gone on to any larger supercell or hybrid, where it could be the lower. ", "To scale any error here, 0.1 eV is 3.3% of this crystal's gap in HSE06. The tests and other runs of ours that the methods' notes cite mostly used earlier builds of the programs."], "on r²SCAN": ["Aligned by the mean electrostatic potential, HSE06's valence-band top lies 0.37 eV below r²SCAN's, and its conduction-band bottom 0.55 eV above r²SCAN's, whose gap is 2.14 eV with the supercell's settings. Unless it is said below, a deep level stays put while those edges move, so its depth changes by that edge's shift.", "With r²SCAN, VASP also relaxed the states that are stable or nearly so in a larger supercell, of 115 atoms whose images lie 12.2 Å apart, and corrected them likewise. That changed their energies by −0.32 eV at +3, −0.03 eV at +1 and −0.04 eV at 0 with the electron trapped. The results include those changes, while the structures and the relaxation that follows a capture are the first cell's. Any other charge takes the change of the nearest one that was repeated without a trapped carrier, or of that one's earlier structure where the larger cell chose another. Counting from the valence-band top, and with the structures that the larger cell chose, the first cell alone gave (+1/0) at 2.90 eV.", "The level (+3/+1) is where those two charges cross, but the charge +2 may be stable between them, since its electron might trap itself in so polar a crystal, and no distortion that would trap it was calculated. The charge of +1 may not be stable at all, since the state at a charge of +2 may lie lower. At the level (+1/0) the electron is localised on a single Ti (one with 6 O neighbours), though it is at the point of spreading. Its energy is taken from the orbital that it fills, in the distorted cell with that orbital empty, since r²SCAN would spread it out, and moves with the conduction-band bottom from r²SCAN to HSE06. It isn't known whether the defect can turn negative, since no starting structure put a second electron into the first one's distortion.", "At a charge of +1, it has 8 O at 2.11 to 2.95 Å, where Pb had 8 O at 2.48 to 2.81 Å, and lies 0.4 Å off the site. At a charge of +3, it has 7 O at 2.04 to 2.21 Å, where Pb had 8 O at 2.48 to 2.81 Å (of which 1 O is now 3.03 Å away), and lies 0.4 Å off the site, and 2 O atoms have moved 0.9 Å towards the defect's site. At a charge of 0 the defect has the localised electron. 64% of its orbital is on one Ti, with 14% in all on two more Ti nearby. The first Ti's 6 bonds to O, of 1.76 to 2.68 Å, lengthen by between 0.03 and 0.10 Å.", "At a charge of 0 the defect can capture a hole from the valence-band top, which frees 2.89 eV. The atoms then move, by 1.7 amu^½ Å in mass-weighted distance, and give 0.68 eV to phonons, so the emission peaks at 2.20 eV. Of that relaxation, 0.23 eV is the correction for the cell's size, mostly for the ions' polarisation beyond it. The motion and its forces are only those within the cell. By the forces that set off that motion, the phonons' mean energy is 77 meV, and so the Huang–Rhys factor is 8.8. That makes the band 0.54 eV wide at half its height in the cold, and 0.57 eV at 300 K. The two states' parabolas cross 1.8 eV up, which is the classical barrier to capture without light. Any error in HSE06's gap passes into these energies. Stiff modes rule the phonons' mean energy, so the Huang–Rhys factor is a lower bound. In our tests of an earlier version of this method in GaN, emission peaks were 0.15 to 0.9 eV too low, or 4 to 26% of its gap.", "These further numbers aren't settled. With a calculated band mass of 1 free-electron masses, a hydrogen-like model would bind the electron at a charge of +2 by roughly 0.098 eV.", "O₂ is taken as no richer than at 1000 K and 1 bar, and all else is at 0 K. With the Fermi level less than 1.57 eV above the valence-band top its energy is below zero, so it would form until it had pushed the Fermi level back.", "The level (+3/+1) lies inside r²SCAN's own valence band, and would leave the gap if it moved with that edge to HSE06's. The level (+3/+1) lies so near the valence-band top that the charge +3 may not be stable. In such a compound of Pb and Ti, HSE06's gap may be too wide as well as too narrow, and the levels' depths err with it. The edges' error also passes into the formation energies of charged states, and of those with a shallow or localised carrier.", "The chemical potentials rest on energies at 0 K in r²SCAN, by our DFT code, of the elements, the host and any competing phases, each relaxed within its symmetry and searched for lower magnetic states in small cells. Those phases were picked from lists of known and predicted crystals by earlier calculations and learned potentials' estimates, so one may have been missed. Unmeasured cells that seem to be only the host with a little of the guest weren't counted.", "The potentials depend on a compound of which our lists have no measured structure. If it isn't really so stable, the defect would usually cost less."], "on HSE06": ["Our DFT code then relaxed the perfect cell and three of the defect's structures in HSE06, on the same lattice. The perfect cell's atoms moved by up to 0.04 Å, which gained 0.22 eV, and the defect's structures were given the same moves beforehand. The valence-band top and the gap of 3.12 eV are HSE06's by our DFT code for the crystal's own cell, whose atoms were relaxed likewise, but on a k-mesh and with its symmetry kept. That widened the gap by 0.06 eV.", "At each structure's end our DFT code searched for a lower electronic state, with the net spin free. The atoms were held in that search, so it can miss a state that is lower only once they have moved. For the states that count it found none more than 0.03 eV lower.", "With r²SCAN, VASP also relaxed the states that are stable or nearly so in a larger supercell, of 115 atoms whose images lie 12.2 Å apart, and corrected them likewise. That changed their energies by −0.32 eV at +3, −0.03 eV at +1 and −0.04 eV at 0. HSE06 wasn't run in that cell, and its energies at those charges are given the same changes. Any other charge takes the change of the nearest one that was repeated without a trapped carrier, or of that one's earlier structure where the larger cell chose another. Where its own electron is spread and not trapped, that state takes the change of the one without it.", "As the Fermi level rises through the gap, the defect's charge seems to go from +3 to +1, then 0. (+3/+1) isn't settled: at a charge of +2, its electron might trap itself in so polar a crystal, and no distortion that would trap it was calculated. Whatever that state's energy, the charges +3 and +1 cross 0.04 eV above the valence-band top and 3.08 eV below the conduction-band bottom. The charge of +1 may not be stable at all, since the state at a charge of +2 may lie lower. (+1/0) isn't settled, and came out 2.82 eV above the valence-band top and 0.30 eV below the conduction-band bottom. No negative state was found to be stable in the gap (but no starting structure put a second electron into the first one's distortion).", "Counting from the valence-band top, the study from r²SCAN's energies, in HSE06's gap of 3.06 eV on r²SCAN's structure, has (+3/+1) unsettled at 0.10 eV; (+1/0) at 2.89 eV. That study's energy at a charge of 0 isn't plain r²SCAN's, whose self-interaction tends to spread a carrier. The trapped electron's energy is taken from its orbital, as calculated in the same structure without that carrier.", "At a charge of +1, it has 8 O at 2.11 to 2.97 Å, where Pb had 8 O at 2.45 to 2.83 Å, and lies 0.4 Å off the site. At a charge of 0, with one unpaired electron and 79% of the atoms' spin on one Ti, it has 8 O at 2.09 to 2.99 Å, where Pb had 8 O at 2.45 to 2.83 Å, and lies 0.4 Å off the site. At a charge of +3, it has 7 O at 2.02 to 2.28 Å, where Pb had 8 O at 2.45 to 2.83 Å (of which 1 O is now 3.07 Å away), and lies 0.4 Å off the site, and 2 O atoms have moved 1.0 Å towards the defect's site.", "The defect's own relaxation in HSE06 gained 0.05 eV at +3, 0.01 eV at +1 and 0.05 eV at 0.", "The following capture's numbers are only for information, and aren't settled, since its level isn't. At a charge of 0 the defect can capture a hole from the valence-band top, which frees 2.82 eV. The atoms then move, by 1.9 amu^½ Å in mass-weighted distance, and give 0.92 eV to phonons, so the emission peaks at 1.89 eV. Of that relaxation, 0.26 eV is the correction for the cell's size, mostly for the ions' polarisation beyond it. The motion and its forces are only those within the cell. By the forces that set off that motion, the phonons' mean energy is 78 meV, and so the Huang–Rhys factor is 12. That makes the band 0.63 eV wide at half its height in the cold, and 0.66 eV at 300 K. The two states' parabolas cross 0.97 eV up, which is the classical barrier to capture without light. Any error in HSE06's gap passes into these energies.", "In such a compound of Pb and Ti, HSE06's gap may be too wide as well as too narrow, and the levels' depths err with it."], "on DD-RSH-CAM": ["Our DFT code then relaxed the perfect cell and three of the defect's structures in DD-RSH-CAM, on the same lattice. The perfect cell's atoms moved by up to 0.05 Å, which gained 0.43 eV, and the defect's structures were given the same moves beforehand. The valence-band top and the gap of 3.86 eV are DD-RSH-CAM's by our DFT code for the crystal's own cell, whose atoms were relaxed likewise, but on a k-mesh and with its symmetry kept. That widened the gap by 0.10 eV. DD-RSH-CAM's share of exact exchange falls from 100% at short range to 17% at long range, which is the inverse of the crystal's electronic permittivity, and is half way between at 0.3 Å. Where a band edge is made of d levels whose shell isn't full, DD-RSH-CAM's gap can be far too wide: by 1 to 3 eV in the monoxides from MnO to NiO (Liu et al., 2020, J. Phys.: Condens. Matter 32, 015502). In our tests it is 0.7 eV too wide in TiO₂, whose shell is empty, and in LiCoO₂, whose cobalt has no moment, it is 6.5 eV where HSE06 gives 4.2.", "At each structure's end our DFT code searched for a lower electronic state, with the net spin free. The atoms were held in that search, so it can miss a state that is lower only once they have moved. For the states that count it found none more than 0.03 eV lower.", "With r²SCAN, VASP also relaxed the states that are stable or nearly so in a larger supercell, of 115 atoms whose images lie 12.2 Å apart, and corrected them likewise. That changed their energies by −0.32 eV at +3, −0.03 eV at +1 and −0.04 eV at 0. DD-RSH-CAM wasn't run in that cell, and its energies at those charges are given the same changes. Any other charge takes the change of the nearest one that was repeated without a trapped carrier, or of that one's earlier structure where the larger cell chose another. Where its own electron is spread and not trapped, that state takes the change of the one without it.", "As the Fermi level rises through the gap, the defect's charge seems to go from +3 to +1, then 0. (+3/+1) isn't settled: at a charge of +2, its electron might trap itself in so polar a crystal, and no distortion that would trap it was calculated. Whatever that state's energy, the charges +3 and +1 cross 0.30 eV above the valence-band top and 3.56 eV below the conduction-band bottom. The charge of +1 may not be stable at all, since the state at a charge of +2 may lie lower. (+1/0) isn't settled, and came out 2.85 eV above the valence-band top and 1.01 eV below the conduction-band bottom. No negative state was found to be stable in the gap (but no starting structure put a second electron into the first one's distortion).", "Counting from the valence-band top, the study from r²SCAN's energies, in HSE06's gap of 3.1 eV, has (+3/+1) unsettled at 0.10 eV; (+1/0) at 2.89 eV. That puts (+1/0) 0.17 eV below HSE06's conduction-band bottom. That study's energy at a charge of 0 isn't plain r²SCAN's, whose self-interaction tends to spread a carrier. The trapped electron's energy is taken from its orbital, as calculated in the same structure without that carrier.", "At a charge of +1, it has 8 O at 2.09 to 2.99 Å, where Pb had 8 O at 2.44 to 2.84 Å, and lies 0.4 Å off the site. At a charge of 0, with one unpaired electron and 83% of the atoms' spin on one Ti, it has 8 O at 2.08 to 3.01 Å, where Pb had 8 O at 2.44 to 2.84 Å, and lies 0.4 Å off the site. At a charge of +3, it has 7 O at 2.01 to 2.33 Å, where Pb had 8 O at 2.44 to 2.84 Å (of which 1 O is now 3.09 Å away), and lies 0.4 Å off the site, and 2 O atoms have moved 1.0 Å towards the defect's site.", "The defect's own relaxation in DD-RSH-CAM gained 0.12 eV at +3, 0.01 eV at +1 and 0.11 eV at 0.", "The following capture's numbers are only for information, and aren't settled, since its level isn't. At a charge of 0 the defect can capture a hole from the valence-band top, which frees 2.85 eV. The atoms then move, by 2.1 amu^½ Å in mass-weighted distance, and give 1.06 eV to phonons, so the emission peaks at 1.79 eV. Of that relaxation, 0.26 eV is the correction for the cell's size, mostly for the ions' polarisation beyond it. The motion and its forces are only those within the cell. By the forces that set off that motion, the phonons' mean energy is 78 meV, and so the Huang–Rhys factor is 14. That makes the band 0.68 eV wide at half its height in the cold, and 0.71 eV at 300 K. The two states' parabolas cross 0.76 eV up, which is the classical barrier to capture without light. Any error in DD-RSH-CAM's gap passes into these energies."]}, "run_times": ["HSE06 single point, with a search for lower states, in our DFT code, 2 runs (60 atoms): 134 to 396 s each on 8 vCPUs (AMD EPYC, Intel Xeon).", "HSE06 relaxation, with a search for lower states, in our DFT code, 4 runs (60 atoms): 192 to 1,053 s each on 8 vCPUs (AMD EPYC, Intel Xeon).", "HSE06 band edges of the host in our DFT code (5 atoms): 8 s on 16 vCPUs (AMD EPYC).", "HSE06 relaxation of the host's own cell in our DFT code (5 atoms): 46 s on 8 vCPUs (Intel Xeon).", "HSE06 band edges of the host in our DFT code (5 atoms): 23 s on 8 vCPUs (Intel Xeon).", "DD-RSH-CAM single point, with a search for lower states, in our DFT code, 2 runs (60 atoms): 215 to 433 s each on 8 vCPUs (AMD EPYC, Intel Xeon).", "DD-RSH-CAM relaxation, with a search for lower states, in our DFT code, 4 runs (60 atoms): 430 to 1,472 s each on 8 vCPUs (AMD EPYC, Intel Xeon).", "DD-RSH-CAM band edges of the host in our DFT code (5 atoms): 13 s on 16 vCPUs (AMD EPYC).", "DD-RSH-CAM relaxation of the host's own cell in our DFT code (5 atoms): 74 s on 8 vCPUs (Intel Xeon).", "DD-RSH-CAM band edges of the host in our DFT code (5 atoms): 29 s on 8 vCPUs (AMD EPYC).", "HSE06 single point of a reference in our DFT code, 2 runs (1 to 2 atoms): 18 to 36 s each on 8 vCPUs (AMD EPYC).", "r²SCAN single point, with a search for lower states, in our DFT code, 4 runs (60 atoms): 33 to 58 s each on 8 vCPUs (AMD EPYC, Intel Xeon).", "r²SCAN single point of a reference in our DFT code, 2 runs (1 to 2 atoms): 4 to 5 s each on 8 vCPUs (AMD EPYC)."]}